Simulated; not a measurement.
{"formula": "TiGaGe", "space_group": "Cmcm", "property": "relaxed structure and formation energy", "method": {"name": "r²SCAN", "program": "dft", "known_error": "On alloys and other crystals with few anions or none in our tests, it missed measured formation enthalpies by 0.05 eV per atom and volumes by 1.5% on average. Its competing phases and elements may have used any of our builds. Put on one zero, their energies agreed within 0.13 meV per atom in nine of ten, but about one magnetic run in fifty ended in another state."}, "notes": ["A learned potential took the relaxation's first steps, and DFT finished it. No distortion of lower symmetry was looked for, except any that an order of spins or orbitals brings, so the crystal may be unstable against one.", "The hull is built from a list of measured and predicted phases of these elements, in the same method. Most of those were relaxed by a learned potential and then loosely by DFT, which in a few left the potential's cell as it was.", "In our tests the cohesive energies of 22 transition metals missed by 0.4 eV per atom on average, and a compound carries its elements' errors in proportion.", "The states at the Fermi level are averaged over about 0.1 eV.", "The formation energy is relative to ω-Ti (lower in r²SCAN than its usual form), α-Ga and diamond Ge.", "Our list of phases has no other structure of this formula, so none was compared."], "values": {"formation_energy_eV_per_atom": -0.454, "energy_above_hull_meV_per_atom": 17, "cohesive_energy_eV_per_atom": 4.26, "band_gap_eV": 0.0, "states_at_fermi_level_per_eV_per_atom": 0.5, "unenhanced_sommerfeld_coefficient_mJ_per_K2_per_mol_of_atoms": 1.19, "density_g_per_cm3": 6.66, "volume_Å3_per_atom": 15.82, "magnetic_order": "none", "dimensions_of_bonding": 3, "is_polar": false, "nearest_neighbours_Å": {"Ga–Ga": 2.6, "Ti–Ge": 2.63}, "neighbours": {"Ti": "6 Ge (4 at 2.63 and 2 at 2.94 Å), 4 Ga (2 at 2.82 and 2 at 2.88 Å) and 2 Ti at 3.22 Å", "Ga": "4 Ga at 2.60 Å, 4 Ti (2 at 2.82 and 2 at 2.88 Å) and 4 Ge (2 at 3.11 and 2 at 3.17 Å) [distorted cuboctahedron]", "Ge": "6 Ti (4 at 2.63 and 2 at 2.94 Å), 2 Ge at 2.66 Å and 4 Ga (2 at 3.11 and 2 at 3.17 Å) [distorted cuboctahedron]"}, "lowest_mixture_of_other_formulas": [{"formula": "TiGa3", "space_group": "I4/mmm", "share_of_atoms": 0.444, "formation_energy_eV_per_atom": -0.397, "structure_is_from": "the Materials Project"}, {"formula": "Ti5Ge4", "space_group": "Pnma", "share_of_atoms": 0.4, "formation_energy_eV_per_atom": -0.737, "structure_is_from": "the Materials Project"}, {"formula": "Ge", "share_of_atoms": 0.156}], "energy_above_that_mixture_meV_per_atom": 17}, "structure": {"cell": {"a": 3.688, "b": 14.013, "c": 3.674}, "sites": [["Ti", "4c", 0, 0.0946, 0.25], ["Ga", "4c", 0, 0.7527, 0.25], ["Ge", "4c", 0, 0.4315, 0.25]], "relaxed_in": "r²SCAN", "before_relaxation": {"source": "a calculated one from the Alexandria database", "space_group": "Cmcm", "cell": {"a": 3.708, "b": 14.077, "c": 3.713}, "sites": [["Ti", "4c", 0, 0.094, 0.25], ["Ga", "4c", 0, 0.7529, 0.25], ["Ge", "4c", 0, 0.4307, 0.25]]}}, "notes_on_the_results": {"notes": ["The relaxed crystal is itself among the listed phases, one from Alexandria.", "No lower state came from starting with parallel or opposed spins."]}, "run_times": {"relaxation_and_ground_state": ["The learned potential PET-MAD, first guess at the structure, which DFT may not use (6 atoms): 12 s on 4 vCPUs (AMD EPYC).", "r²SCAN single point, 8 runs: from 5 s (6 atoms, 384 k-points, light settings) to 18 s (12 atoms, 192 k-points, spin-polarised, light settings) on 4 vCPUs, summing to 83 s.", "r²SCAN single point, 3 runs (12 atoms, 192 k-points, spin-polarised, light settings): 9 to 11 s each on 16 vCPUs (AMD EPYC), summing to 29 s.", "r²SCAN relaxation (6 atoms, 400 k-points, 6 steps): 16 s on 4 vCPUs (Intel Xeon 6975P-C).", "r²SCAN single point with band energies (6 atoms, 448 k-points, bands at 369 k-points): 12 s on 4 vCPUs (AMD EPYC).", "Together these used 16 vCPU-minutes."]}}